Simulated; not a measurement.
{"formula": "Y2Ag2Sn", "space_group": "P4/mbm", "property": "electric field gradients and quadrupole couplings", "method": {"name": "r²SCAN", "program": "dft", "known_error": "In our tests on 74 crystals, 83 quadrupole couplings of various elements lay typically 10% from the measured ones, and within 25% four times in five, though small ones can be far off."}, "notes": ["The gradients are for atoms at rest. Vzz is the tensor's principal value of largest size.", "Spin–orbit coupling is left out, which can move the gradients at and beside Sn. In our tests it moved some heavy elements' by next to nothing, and Bi's in Bi₂Se₃ by over half."], "caution": "Some of these results are doubtful; see the notes after them.", "structure": {"cell": {"a": 7.782, "c": 3.922}, "sites": [["Y", "4g", 0.1719, 0.6719, 0], ["Ag", "4h", 0.3744, 0.8744, 0.5], ["Sn", "2b", 0, 0, 0.5]], "relaxed_in": "r²SCAN", "starting_structure": "a calculated one from the Alexandria database"}, "values": {"sites": {"Y": {"Vzz_1e21_V_per_m2": -6.03, "asymmetry": 0.33}, "Ag": {"Vzz_1e21_V_per_m2": -4.8, "asymmetry": 0.23, "Vzz_axis": "at right angles to c (towards a neighbouring Ag)"}, "Sn": {"Vzz_1e21_V_per_m2": 5.94, "asymmetry": 0.0}}}, "ground_state": {"method": "r²SCAN", "program": "dft", "energy_above_hull_meV_per_atom": 88, "magnetic_order": "none"}, "notes_on_the_results": {"notes": ["By Löwdin's projections, Ag's d orbitals hold 9.73 electrons, and dxy + dx²−y² − (dxz + dyz)/2 − dz² is +0.01, with z along the axis of Vzz. These counts move charge from anions to cations, so they compare only between sites with like neighbours, and to about 0.03 electron. A positive imbalance makes Vzz more positive, but uneven p orbitals, which aren't counted, often outweigh it.", "At Y and Sn, a coarser mesh of k-points may change the gradient by up to a quarter, or by 0.04 × 10²¹ V/m² where it is small."]}, "run_times": {"this_property": ["r²SCAN single point with electric field gradients, 2 runs (10 atoms): 10 s (784 k-points) and 22 s (1,664 k-points) on 16 vCPUs (AMD EPYC).", "r²SCAN single point (10 atoms, 400 k-points): 21 s on 4 vCPUs (AMD EPYC).", "Together these used 9.9 vCPU-minutes."]}}